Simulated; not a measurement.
{"formula": "Ca2AuZn", "space_group": "P2_1/m", "property": "optical response and colour of a metal", "method": {"name": "r²SCAN", "program": "dft", "known_error": "In our tests on 21 metals, its reflectance near 633 nm missed the measured one by 4 percentage points in the median, but by 19 to 28 in copper, TiN and AuAl₂, and in an earlier test by 38 in VN."}, "notes": ["The spectrum is that of independent particles, without local fields or spin–orbit coupling. The free electrons' damping isn't calculated, but taken as 0.1 eV. The transitions between bands are smeared by 0.1 eV, and their lifetimes, which would smooth peaks and dips, are left out.", "A reflectance is a flat surface's at normal incidence, and the colour is that of its mirror reflection in daylight. They and ε are means over polarisations. The film is free-standing and has that mean ε, and the sunlight is AM1.5G. The sphere is far smaller than the wavelength, and a value for a range is a mean over photon energy.", "r²SCAN puts the filled d bands of Au too high, so any transitions from them begin too low, in a true metal by some tenths of an eV.", "The lowest plasmon is taken as the first energy at which ε₁ rises through zero with an ε₂ under 2, or under 5 if that zero is sharp. The strongest peak of energy loss can lie far higher."], "structure": {"cell": {"a": 5.927, "b": 4.43, "c": 8.372, "beta": 110.89}, "sites": [["Ca", "2e", 0.2067, 0.25, 0.4308], ["Ca", "2e", 0.2178, 0.25, 0.9251], ["Au", "2e", 0.6288, 0.25, 0.2839], ["Zn", "2e", 0.6376, 0.25, 0.7818]], "relaxed_in": "r²SCAN", "starting_structure": "a calculated one from the Alexandria database"}, "values": {"unscreened_plasma_energy_of_free_electrons_eV": 4.61, "least_unscreened_plasma_energy_over_polarisations_eV": 3.54, "polarisation_of_plasmon_and_onset": "in the direction in which the crystal conducts best", "lowest_plasmon_eV": 4.13, "interband_onset_eV": null, "width_of_clear_window_above_plasmon_eV": 0.0, "reflectance_percent": {"450 nm": 53, "550 nm": 64, "633 nm": 73, "650 nm": 74}, "permittivity_at_633_nm": {"ε1": -10, "ε2": 7.2}, "interband_ε2": {"0.5 eV": 67, "0.75 eV": 40, "1 eV": 23, "1.25 eV": 17, "1.5 eV": 14, "2 eV": 6.5, "3 eV": 4.7, "5 eV": 4.2}, "plasmonic_quality_−ε1/ε2_at_633_nm": 1.5, "colour_CIELAB": {"L*": 84, "a*": 5, "b*": 11, "C*": 12}, "sunlight_absorbed_by_an_opaque_piece_percent": 29, "daylight_through_a_10_nm_film_percent": 51, "width_of_hyperbolic_range_eV": 0.0, "absorption_of_a_small_sphere_in_water_um2_per_um3": {"400 to 700 nm": 41, "700 to 1350 nm": 4.9}, "mean_interband_ε2_from_800_to_2500_nm": 29}, "ground_state": {"method": "r²SCAN", "program": "dft", "energy_above_hull_meV_per_atom": 21, "magnetic_order": "none"}, "notes_on_the_results": {"notes": ["The free electrons' plasma energy is 4.61 eV (5.7 along b, 4.3 at 3° from c and 3.5 nearly perpendicular to the bc plane). The plasmon is given for light polarised in the direction in which the crystal conducts best. With the transitions between bands, the lowest plasmon lies at 4.13 eV, where that polarisation's ε₁ rises through zero and ε₂, with the free electrons' part, is 1.7.", "Up to 8 eV, the mean ε₂ of the transitions between bands has a local peak of 4.6 at 5.6 eV. For light polarised in the direction in which the crystal conducts best, the ε₂ of the transitions between bands is already over 1 at 0.3 eV, the lowest energy that is looked at, so no onset is given. It is over 1 at the plasmon, so no clear window, in which it would stay under 1, opens there.", "At 633 nm, depending on the polarisation, the reflectance runs from 72 to 75%, a contrast of 3 points.", "Between 0.5 and 5 eV, a small sphere of it in water absorbs with its most prominent peak at 3.70 eV, where its cross-section for each volume is 115 μm² per μm³ and ε is −2.3 + 2.3i for the polarisation that absorbs most. The sphere's plasmon needs ε₁ near −3.5 and a small ε₂.", "From 5.57 eV to 6.11 eV, ε₁ is negative for one polarisation and positive for another, and that is the widest of several such stretches. But to count as hyperbolic it has to be larger in size than ε₂ in both, and no such range is 0.05 eV wide. Within that stretch it comes nearest at 5.89 eV, where ε is −0.80 + 4.1i along b and 0.85 + 4.4i at 5° from c."]}, "run_times": {"this_property": ["r²SCAN single point with independent-particle optics (8 atoms, 288 k-points, 144-point k-mesh for the optics, 131 bands, k·p interpolation between the k-points): 89 s on 4 vCPUs (AMD EPYC)."]}}